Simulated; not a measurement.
{"formula": "KRuIO6", "space_group": "P312", "property": "orbital make-up of the electronic states", "method": {"name": "r²SCAN, with Löwdin's projections of the states", "program": "our DFT code", "known_error": "In our tests on 61 crystals, our DFT code and VASP agreed within 0.05 eV on a centre and 1 point on a share nine times in ten, but another choice of orbitals often changes a share by 10 to 60% of itself, and typically moves a centre by 0.1 eV, or by 0.3 for an early metal's d and 0.7 for a metal's p."}, "notes": ["Our DFT code projects the states on free atoms' orbitals, made orthogonal by Löwdin's method, and our own script averages over energy, so counts and shares are approximate.", "A shell's centre is the mean energy of the middle 80% of its filled states, over all its element's atoms, and its marks are the means around their 10% and 90% points. Its count includes its share of the bonds, so a formally empty shell has one too.", "What a shell has below the lowest energy that is counted, as in the 2s bands of N, O and F, is left out, so its count can be short.", "Energies are from the valence-band top, and states are counted down to −12 eV, or −17 for K 3p. A shell may have gaps between its marks, so its centre is a mean and needn't be a level. Weight in a distant band can pull a mark far out, and the centre too.", "The shares of the highest filled and the lowest empty state are means over any states that are degenerate with them. Those within 0.3 eV can differ, since a flatter band nearby can outweigh that state.", "The rest of the states lies in shells that aren't named, such as most elements' outer s, or in no orbital, as between the atoms. Most metals' empty p shells aren't projected on, so their neighbours' counts and shares take in part of that weight.", "These states are calculated without spin–orbit coupling, which would split I 5p.", "The remaining notes are on the crystal's structure and ground state.", "The magnetic orders were compared without spin–orbit coupling, which is strong on Ru, and can change which is lowest.", "r²SCAN can choose the wrong magnetic order, or give one to a crystal that really has none."], "caution": "The crystal's structure or ground state is in some doubt; see the notes after the results.", "values": {"filled_shells": {"K 3p": {"electrons_per_atom": 6.0, "centre_eV": -12.28, "lower_mark_eV": -12.5, "upper_mark_eV": -12.1}, "Ru 4d": {"electrons_per_atom": 5.8, "centre_eV": -3.81, "lower_mark_eV": -7.3, "upper_mark_eV": -0.7}, "I 5p": {"electrons_per_atom": 1.5, "centre_eV": -7.77, "lower_mark_eV": -8.3, "upper_mark_eV": -4.9}, "O 2p": {"electrons_per_atom": 4.8, "centre_eV": -4.12, "lower_mark_eV": -7.2, "upper_mark_eV": -2.2}}, "shares_within_0.3_eV_of_the_valence_band_top_percent": {"Ru 4d": 61, "O 2p": 32, "I 5p": 2, "the rest": 5}, "shares_within_0.3_eV_of_the_conduction_band_bottom_percent": {"Ru 4d": 64, "O 2p": 30, "I 5p": 2, "the rest": 4}, "shares_of_the_highest_filled_state_percent": {"Ru 4d": 66, "O 2p": 30, "I 5p": 2, "the rest": 2}, "shares_of_the_lowest_empty_state_percent": {"Ru 4d": 60, "O 2p": 33, "the rest": 7}, "other_spins_edge_below_the_valence_band_top_eV": 0.75, "other_spins_edge_above_the_conduction_band_bottom_eV": 1.18, "top_and_bottom_have_opposite_spins": false}, "structure": {"cell": {"a": 5.208, "c": 5.953}, "sites": [["K", "1a", 0, 0, 0], ["Ru", "1d", "1/3", "2/3", 0.5], ["I", "1f", "2/3", "1/3", 0.5], ["O", "6l", 0.3895, 0.0092, 0.6831]], "relaxed_in": "r²SCAN", "starting_structure": "a calculated one from the Alexandria database"}, "ground_state": {"method": "r²SCAN", "program": "our DFT code", "energy_above_hull_meV_per_atom": 21, "magnetic_order": "ferromagnetic", "kind_of_order_is_decided_in_this_method": false}, "notes_on_the_results": {"notes": ["The highest energy at which K 3p holds most of the states is −11.95 eV, and the next band begins 3.45 eV above that.", "The remaining notes are on the crystal's structure and ground state.", "The magnetic order is undecided, since the lowest states are too close to rank with confidence.", "Without a U, the gap in r²SCAN of a compound with moments on an open d shell can be several times too narrow."]}, "run_times": {"this_property": ["Our DFT code, r²SCAN single point with density of states (9 atoms, 245 k-points, 1,440-point k-mesh for the density of states, spin-polarised): 60 s on 16 vCPUs (Intel Xeon)."]}}